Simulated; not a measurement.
{"formula": "SiC", "space_group": "F-43m", "property": "a dopant's or impurity's charge states, levels and formation energy", "of": {"defect": "interstitial F"}, "series": ["Guests between the atoms in SiC (F-43m)", "F between the atoms in different crystals"], "results": {"r²SCAN": {"method": {"name": "r²SCAN supercell at one k-point, searched from several starting structures in PBEsol, corrected for its size, and set against HSE06's band edges, with the energies of the states that are stable or nearly so from a larger supercell of 144 atoms", "program": "VASP 6.6.1 for the supercells and the alignment of the band edges, and our DFT code for the host's permittivities, gap in HSE06 and competing phases, with our own scripts for the search, the relaxations and the size correction", "known_error": "As it's run here, against 10 measured levels of interstitials (all in Si or Ge), this method was 0.08 eV off on average, or 7% of the gap (18% at worst), where guessing mid-gap is 27% off. Any that it didn't find in the gap (2) count as at its edge. That passed our mark. The tests of the method as it's run here weren't blind: the calculation, and our rules for which values count, were refined after results on those cases had been seen, though nothing was fitted to them. Formation energies were checked only for 8 interstitial 3d metals in Si, and were 0.43 eV (16%) from measured ones on average, and mostly too low.", "formation_energies": "They are VASP's, all shifted by under 0.01 eV, which is our DFT code's difference from it on single points at a charge of +1, each with its own elements. That is because VASP's PAW files here are lighter."}, "values": {"host_band_gap_in_HSE06_eV": 2.23, "stable_charges": [1, -1], "further_charges_may_be_stable": true, "transition_levels": [{"charges": "+1/-1", "above_valence_band_eV": 1.15, "below_conduction_band_eV": 1.07}], "formation_energy_with_fermi_level_at_valence_band_top_eV": {"+1": 4.91, "-1": 7.21}, "formation_energy_with_fermi_level_in_mid_gap_eV": 6.02, "growth_for_these_energies": {"favours_the_defect": "most", "chemical_potentials_from_elements_at_0_K_eV": {"F": -4.09}, "in_equilibrium_with": ["elemental C", "solid SiF₄ from the Materials Project"]}}, "bader_charges": {"method": "Bader's partition of r²SCAN's density in our DFT code, on VASP's structures and spins, in units of e. They are usually much smaller than formal charges.", "by_the_cell's_charge": {"+1": {"guest": -0.82, "nearest_neighbours": [{"element": "Si", "count": 1, "mean_charge": 2.98, "in_the_perfect_crystal": 2.89}, {"element": "C", "count": 1, "mean_charge": -1.63, "in_the_perfect_crystal": -2.89}]}, "−1": {"guest": -1.0, "nearest_neighbours": [{"element": "Si", "count": 4, "mean_charge": 2.88, "in_the_perfect_crystal": 2.89}, {"element": "C", "count": 6, "mean_charge": -2.85, "in_the_perfect_crystal": -2.89}]}}}, "second_code": {"method": "Our DFT code repeated the stable states in r²SCAN as single points on VASP's structures and spins, with its own PAW files and its own energies of the elements. It then searched each for a lower electronic state, with the spin free and the atoms held. The structures, the band edges, any change in a larger supercell and any hydrogen-like estimate are taken from the first calculation, so those aren't checked.", "formation_energy_from_the_elements_in_mid_gap": {"VASP_eV": 1.93, "dft_eV": 1.93, "difference_as_percent": 0.2}, "search_by_charge": {"+1": "It found no state more than 0.05 eV lower.", "−1": "It found no state more than 0.05 eV lower."}}}, "HSE06": {"method": {"name": "HSE06 supercell at one k-point, with the atoms relaxed from where r²SCAN left them after a search in PBEsol, and corrected for its size, with r²SCAN's changes of energy in a larger supercell of 144 atoms", "program": "Our DFT code, after the semilocal runs in VASP 6.6.1, with our own scripts for the search, the relaxations and the size correction", "known_error": "As it's run here, against 9 measured levels of interstitials (all in Si or Ge), this method was 0.13 eV off on average, or 12% of the gap (28% at worst), where guessing mid-gap is 26% off. Any that it didn't find in the gap (2) count as at its edge. That missed our pass mark, since it lacked over a fifth of the levels. It gave no value for 1 more. The tests of the method as it's run here weren't blind: the calculation, and our rules for which values count, were refined after results on those cases had been seen, though nothing was fitted to them."}, "values": {"host_band_gap_eV": 2.23, "stable_charges": null, "transition_levels": [{"charges": "+1/-1", "above_valence_band_eV": null, "below_conduction_band_eV": null}]}}, "DD-RSH-CAM": {"method": {"name": "DD-RSH-CAM supercell at one k-point, with the atoms relaxed from where r²SCAN left them after a search in PBEsol, and corrected for its size, with r²SCAN's changes of energy in a larger supercell of 144 atoms", "program": "Our DFT code, after the semilocal runs in VASP 6.6.1, with our own scripts for the search, the relaxations and the size correction", "known_error": "As it's run here, against 9 measured levels of interstitials (all in Si or Ge), this method was 0.23 eV off on average, or 20% of the gap (54% at worst), and mostly too high, where guessing mid-gap is 26% off. Any that it didn't find in the gap (2) count as at its edge. That missed our pass mark, since it lacked over a fifth of the levels. It gave no value for 1 more. The tests of the method as it's run here weren't blind: the calculation, and our rules for which values count, were refined after results on those cases had been seen, though nothing was fitted to them."}, "values": {"host_band_gap_eV": 2.44, "stable_charges": null, "transition_levels": [{"charges": "+1/-1", "above_valence_band_eV": null, "below_conduction_band_eV": null}]}}}, "agreement": "This defect has settled charges or levels only in r²SCAN, so no other functional confirms them.", "formation_energy_from_the_elements_in_mid_gap": {"about": "The guest comes from its element at 0 K, and any atom that it replaces returns to its own, so no compound limits their chemical potentials. The Fermi level is in the middle of HSE06's gap, and each method has its own lowest charge there. The elements have r²SCAN's structures and magnetic orders in each method, but for weak moments and moves worth under 0.05 eV, and any change that r²SCAN found in a larger supercell is added in each. Unless it's noted otherwise, the r²SCAN and rev-vdW-DF2 values are VASP's, shifted by our DFT code's difference from it on single points in r²SCAN. The HSE06 value comes from the same code and supercells as its levels, with no dispersion forces. The rev-vdW-DF2 value comes from single points in VASP on r²SCAN's structures and spins, at each charge within 0.5 eV of the lowest in r²SCAN. HSE06's and rev-vdW-DF2's formation energies haven't been checked against measurements. The charge in mid-gap is +1 in r²SCAN, −1 in rev-vdW-DF2.", "r²SCAN": {"program": "VASP, shifted towards our DFT code", "charge": 1, "energy_eV": 1.93}, "HSE06": {"no_value": "It isn't settled in this method."}, "rev-vdW-DF2": {"program": "VASP, shifted towards our DFT code", "charge": -1, "energy_eV": 1.89}, "agreement": {"on_the_sign": "they agree", "spread_eV": 0.04, "spread_as_percent_of_the_mean_size": 2}}, "explaining_quantities": {"about": "These are for the first supercell, and the charges that came out stable, except those whose energy is only an estimate. Each functional relaxes from the last one's structure, and stops once it's predicted to gain under 8 meV more (16 in r²SCAN, after its first step), so distances may be a few hundredths of an Å off its own minimum, or still the last one's. One k-point can split bonds that should be equal, by as much as 6% for a soft centre in a narrow gap, and so a splitting of that size doesn't show a real distortion. A guest's move off its site may be false too. Orbitals are Kohn–Sham ones at the supercell's one k-point, which misses the band edges, and count from that functional's own valence-band top with no correction for the cell's charge, so they aren't transition levels. The nearest atoms needn't all be bonded.", "host_band_edges_on_r²SCAN's_structure_with_the_mean_potentials_aligned": {"r²SCAN": {"valence_band_top_eV": 0.0, "conduction_band_bottom_eV": 1.72}, "HSE06": {"valence_band_top_eV": -0.49, "conduction_band_bottom_eV": 1.74}}, "host_static_permittivity_in_r²SCAN_principal_values": [9.9, 9.9, 9.9], "r²SCAN": {"moments_and_shares": "within VASP's atomic spheres", "by_charge": {"+1": {"nearest_atoms_Å": {"C": [1.51, 2.3], "Si": [1.65, 2.37]}, "largest_move_of_a_host_atom_Å": 0.57, "the_cell's_moment_μB": 0, "highest_filled_orbital": {"eV": -0.21, "percent_on_the_guest": 0}, "lowest_empty_orbital": {"eV": 2.16, "percent_on_the_guest": 2}}, "-1": {"no_atom_moved_in_this_functional": true, "nearest_atoms_Å": {"Si": [1.89, 1.9, 1.9, 1.91], "C": [2.27, 2.27, 2.28, 2.28, 2.28, 2.28]}, "largest_move_of_a_host_atom_Å": 0.1, "the_cell's_moment_μB": 0, "highest_filled_orbital": {"eV": -0.03, "percent_on_the_guest": 1}, "lowest_empty_orbital": {"eV": 2.49, "percent_on_the_guest": 0}}}}, "HSE06": {"moments_and_shares": "Hirshfeld's and Voronoi's, in our DFT code", "by_charge": {"+1": {"is_settled": false, "nearest_atoms_Å": {"C": [1.51, 2.31], "Si": [1.64, 2.39]}, "largest_move_of_a_host_atom_Å": 0.57, "the_cell's_moment_μB": 0, "highest_filled_orbital": {"eV": -0.23, "percent_on_the_guest": 0}, "lowest_empty_orbital": {"eV": 2.7, "percent_on_the_guest": 1}}, "-1": {"is_settled": false, "nearest_atoms_Å": {"Si": [1.88, 1.89, 1.89, 1.89], "C": [2.28, 2.28, 2.28, 2.28, 2.28, 2.28]}, "largest_move_of_a_host_atom_Å": 0.1, "the_cell's_moment_μB": 0, "highest_filled_orbital": {"eV": -0.07, "percent_on_the_guest": 1}, "lowest_empty_orbital": {"eV": 3.02, "percent_on_the_guest": 0}}}}, "DD-RSH-CAM": {"moments_and_shares": "Hirshfeld's and Voronoi's, in our DFT code", "by_charge": {"+1": {"is_settled": false, "nearest_atoms_Å": {"C": [1.49, 2.32], "Si": [1.61, 2.39]}, "largest_move_of_a_host_atom_Å": 0.56, "the_cell's_moment_μB": 0, "highest_filled_orbital": {"eV": -0.24, "percent_on_the_guest": 0}, "lowest_empty_orbital": {"eV": 2.96, "percent_on_the_guest": 1}}, "-1": {"is_settled": false, "nearest_atoms_Å": {"Si": [1.87, 1.88, 1.88, 1.89], "C": [2.28, 2.28, 2.28, 2.28, 2.28, 2.28]}, "largest_move_of_a_host_atom_Å": 0.1, "the_cell's_moment_μB": 0, "highest_filled_orbital": {"eV": -0.08, "percent_on_the_guest": 0}, "lowest_empty_orbital": {"eV": 3.25, "percent_on_the_guest": 0}}}}}, "structure": {"host": {"relaxed_in": "r²SCAN", "relaxed_by": "our DFT code", "cell": {"a": 4.357}, "sites": [["Si", "4a", 0, 0, 0], ["C", "4c", 0.25, 0.25, 0.25]], "starting_structure": "a measured one from the Crystallography Open Database"}, "defect_in_r²SCAN": {"supercell_vectors_Å": [[0.0, -4.357, 8.713], [8.713, 0.0, 4.357], [-4.357, 8.713, 0.0]], "the_16_nearest_atoms_from_the_guest_by_charge_Å": {"+1": [["C", -1.02, 1.02, -0.46], ["Si", 0.74, -0.73, 1.27], ["C", 1.63, -1.63, -0.09], ["Si", -1.92, -0.37, -1.35], ["Si", 0.38, 1.91, -1.36], ["C", -0.65, -1.55, 2.11], ["C", 1.56, 0.66, 2.1], ["Si", -1.85, 1.87, 0.98], ["C", -0.69, -1.47, -2.29], ["C", 1.47, 0.68, -2.3], ["Si", 0.41, -2.59, -1.2], ["Si", 2.58, -0.42, -1.21], ["C", -2.85, -1.47, -0.13], ["C", 1.49, 2.84, -0.15], ["Si", 2.59, 1.76, 0.93], ["Si", -1.76, -2.58, 0.95]], "-1": [["Si", -1.09, -1.09, 1.09], ["Si", 1.1, 1.1, 1.09], ["Si", 1.1, -1.1, -1.1], ["Si", -1.09, 1.1, -1.1], ["C", 0.01, 0.01, 2.27], ["C", 0.0, -2.27, 0.0], ["C", -2.28, 0.01, 0.0], ["C", 2.28, 0.0, -0.01], ["C", 0.01, 2.28, -0.01], ["C", 0.0, 0.0, -2.28], ["Si", 1.1, -1.08, 3.28], ["Si", -3.29, -1.08, -1.09], ["Si", 1.09, -3.28, 1.09], ["Si", -1.09, 1.1, 3.29], ["Si", 3.29, -1.09, 1.08], ["Si", -1.08, 3.29, 1.08]]}}}, "notes": {"on all the methods": ["Charges from +1 to −1 were calculated, in a supercell of 72 atoms whose images lie 9.7 Å apart. There, at one mean-value k-point, away from Γ, VASP relaxed 39 defect structures with PBEsol, and then, with r²SCAN, the best at each charge that the defect held. A relaxation stops, often at its first step in the second functional, once it is predicted to gain under 4 meV more in the first or 8 meV in the second (16 after its first step), and that gain is counted. One that runs out of steps may have up to 50 meV left. The size correction (after Kumagai and Oba) uses a static permittivity of 9.9. Of the structures in PBEsol, 24 began from random places, at charges of +1 and −1. Where PBEsol left other forms near the best there, the lowest few were relaxed in r²SCAN too. Last, two in PBEsol began from the best structure of a nearby charge. That stage, with its finds carried to nearby charges, lowered the first supercell's own state by 0.06 eV at +1 and 0.07 eV at 0. Since the first supercell's size can decide between close structures, one more of them, at a charge of +1, was relaxed in r²SCAN in a larger one too. No clearly lower state came of that.", "Only its likeliest places and some random ones were calculated, so a lower one may have been missed.", "A guest that takes a host atom's site, and leaves that atom between the others, can count as this defect too, but the search often misses such forms. The values aren't compared with those of the two as separate defects, which may cost less.", "Only the nearest neighbours are listed, so longer bonds may be left out.", "Every value leaves out spin–orbit coupling, which in r²SCAN hardly changes the host's gap.", "The host was relaxed with its symmetry kept. On a coarser k-mesh that both codes took, VASP's gap with the supercell's PAW files differs from our DFT code's in HSE06 by +0.004 eV (+0.2%), and in DD-RSH-CAM by +0.025 eV (+1.0%).", "DD-RSH-CAM's share of exact exchange comes from the electronic permittivity in r²SCAN, and wasn't made self-consistent. Fitted to the screening in the random-phase approximation on r²SCAN's bands, its inverse range is 1.45 Å⁻¹.", "The search can still miss a lower structure. In 91 settled defects of a random sample, twelve further random starting structures at each charge that they held lowered the least energy at some Fermi level by over 0.1 eV in 11, in r²SCAN's first supercell. The median of those falls was 0.4 eV (17% of the gap), and the largest 1.9 eV. Counting unstable charges too, 27 of 424 states fell by over 0.1 eV. This record's values include no such further random structures.", "At a charge of +1 and 0, the stage with random starts replaced the search's earlier state, for a gain of under 0.5 eV. That earlier state may not have gone on to any larger supercell or hybrid, where it could be the lower. ", "To scale any error here, 0.1 eV is 4.5% of this crystal's gap in HSE06. The tests and other runs of ours that the methods' notes cite mostly used earlier builds of the programs."], "on r²SCAN": ["Aligned by the mean electrostatic potential, HSE06's valence-band top lies 0.49 eV below r²SCAN's, and its conduction-band bottom 0.01 eV above r²SCAN's, whose gap is 1.72 eV with the supercell's settings. Unless it is said below, a deep level stays put while those edges move, so its depth changes by that edge's shift.", "With r²SCAN, VASP also relaxed the states that are stable or nearly so in a larger supercell, of 144 atoms whose images lie 12.7 Å apart, and corrected them likewise. That changed their energies by +0.04 eV at +1, +0.07 eV at 0 and −0.03 eV at −1. The results include those changes, while the structures are the first cell's. Any other charge takes the change of the nearest one that was repeated. Counting from the valence-band top, the first cell alone gave (+1/−1) at 1.19 eV.", "The level (+1/−1) is where those two charges cross, but the charge 0 may be stable between them, since its hole might trap itself in so polar a crystal, and no distortion that would trap it was calculated. The charge of +1 may not be stable at all, since the state at a charge of 0 may lie lower.", "At a charge of −1, it has 4 Si at 1.90 Å and 6 C at 2.28 Å. At a charge of +1, it has 1 C at 1.51 Å and 1 Si at 1.65 Å.", "From its element at 0 K, whatever else that would form, it costs 4.09 eV less.", "These further numbers aren't settled. By r²SCAN's own states, at +1, 0 and −1, (0/−1) lies 0.01 eV inside the valence band.", "F₂ is taken as no richer than at 1000 K and 1 bar, and all else is at 0 K.", "The chemical potentials rest on energies at 0 K in r²SCAN, by our DFT code, of the elements, the host and any competing phases, each relaxed within its symmetry and searched for lower magnetic states in small cells. Those phases were picked from lists of known and predicted crystals by earlier calculations and learned potentials' estimates, so one may have been missed. Unmeasured cells that seem to be only the host with a little of the guest weren't counted.", "The potentials depend on a compound that is made of molecules, and is counted as a solid at 0 K. If it's a gas in a real growth, the defect's cost could differ by an eV or more."], "on HSE06": ["Our DFT code then relaxed the perfect cell and three of the defect's structures in HSE06, on the same lattice. The perfect cell's atoms hardly moved. The valence-band top is the perfect cell's highest level, moved by HSE06's step from its k-point to the true top, and the gap of 2.2 eV is HSE06's by our DFT code.", "At each structure's end our DFT code searched for a lower electronic state, with the net spin free. The atoms were held in that search, so it can miss a state that is lower only once they have moved. For the states that count it found none more than 0.03 eV lower.", "With r²SCAN, VASP also relaxed the states that are stable or nearly so in a larger supercell, of 144 atoms whose images lie 12.7 Å apart, and corrected them likewise. That changed their energies by +0.04 eV at +1, +0.07 eV at 0 and −0.03 eV at −1. HSE06 wasn't run in that cell, and its energies at those charges are given the same changes. Any other charge takes the change of the nearest one that was repeated.", "As the Fermi level rises through the gap, the defect's charge seems to go from +1 to −1. (+1/−1) isn't settled: at a charge of 0, its hole might trap itself in so polar a crystal, and no distortion that would trap it was calculated. Whatever that state's energy, the charges +1 and −1 cross 1.10 eV above the valence-band top and 1.13 eV below the conduction-band bottom, so the acceptor level is at least that deep. The charge of +1 may not be stable at all, since the state at a charge of 0 may lie lower.", "Counting from the valence-band top, the study from r²SCAN's energies, in the same gap, has (+1/−1) unsettled at 1.15 eV.", "At a charge of −1, it has 4 Si at 1.89 Å and 6 C at 2.28 Å. At a charge of +1, it has 1 C at 1.51 Å and 1 Si at 1.64 Å.", "The defect's own relaxation in HSE06 gained 0.01 eV at +1, 0.03 eV at 0 and 0.00 eV at −1.", "These further numbers aren't settled. By HSE06's own states, at +1, 0 and −1, (0/−1) lies 0.10 eV inside the valence band. The energy of so spread an electron depends on the cell. At its one k-point, the perfect crystal's lowest empty level lies 0.73 eV above the conduction-band bottom, and the electron gains up to 0.18 eV by exchange with itself."], "on DD-RSH-CAM": ["Our DFT code then relaxed the perfect cell and three of the defect's structures in DD-RSH-CAM, on the same lattice. The perfect cell's atoms hardly moved. The valence-band top is the perfect cell's highest level, moved by DD-RSH-CAM's step from its k-point to the true top, and the gap of 2.4 eV is DD-RSH-CAM's by our DFT code. DD-RSH-CAM's share of exact exchange falls from 100% at short range to 15% at long range, which is the inverse of the crystal's electronic permittivity, and is half way between at 0.3 Å.", "At each structure's end our DFT code searched for a lower electronic state, with the net spin free. The atoms were held in that search, so it can miss a state that is lower only once they have moved. For the states that count it found none more than 0.03 eV lower.", "With r²SCAN, VASP also relaxed the states that are stable or nearly so in a larger supercell, of 144 atoms whose images lie 12.7 Å apart, and corrected them likewise. That changed their energies by +0.04 eV at +1, +0.07 eV at 0 and −0.03 eV at −1. DD-RSH-CAM wasn't run in that cell, and its energies at those charges are given the same changes. Any other charge takes the change of the nearest one that was repeated.", "As the Fermi level rises through the gap, the defect's charge seems to go from +1 to −1. (+1/−1) isn't settled: at a charge of 0, its hole might trap itself in so polar a crystal, and no distortion that would trap it was calculated. Whatever that state's energy, the charges +1 and −1 cross 1.25 eV above the valence-band top and 1.19 eV below the conduction-band bottom, so the acceptor level is at least that deep. The charge of +1 may not be stable at all, since the state at a charge of 0 may lie lower.", "Counting from the valence-band top, the study from r²SCAN's energies, in HSE06's gap of 2.2 eV, has (+1/−1) unsettled at 1.15 eV.", "At a charge of −1, it has 4 Si at 1.88 Å and 6 C at 2.28 Å. At a charge of +1, it has 1 C at 1.49 Å and 1 Si at 1.61 Å.", "The defect's own relaxation in DD-RSH-CAM gained 0.03 eV at +1, 0.05 eV at 0 and 0.01 eV at −1.", "These further numbers aren't settled. By DD-RSH-CAM's own states, at +1, 0 and −1, the metastable (0/−1) lies 0.10 eV above the valence-band top. The energy of so spread an electron depends on the cell. At its one k-point, the perfect crystal's lowest empty level lies 0.74 eV above the conduction-band bottom, and the electron gains up to 0.31 eV by exchange with itself."]}, "run_times": ["HSE06 single point, with a search for lower states, in our DFT code (72 atoms): 109 s on 8 vCPUs (AMD EPYC).", "HSE06 relaxation, with a search for lower states, in our DFT code (72 atoms): 56 s on 8 vCPUs (AMD EPYC).", "HSE06 band edges of the host in our DFT code (2 atoms): 8 s on 16 vCPUs (AMD EPYC).", "HSE06 relaxation, with a search for lower states, in our DFT code, 3 runs (73 atoms): 13 to 22 s each on one H200.", "DD-RSH-CAM single point, with a search for lower states, in our DFT code (72 atoms): 137 s on 8 vCPUs (AMD EPYC).", "DD-RSH-CAM relaxation, with a search for lower states, in our DFT code (72 atoms): 61 s on 8 vCPUs (AMD EPYC).", "DD-RSH-CAM band edges of the host in our DFT code (2 atoms): 14 s on 16 vCPUs (AMD EPYC).", "DD-RSH-CAM relaxation, with a search for lower states, in our DFT code, 3 runs (73 atoms): 20 to 23 s each on one H200.", "HSE06 single point of a reference in our DFT code (2 atoms): 5 s on 8 vCPUs (AMD EPYC).", "r²SCAN single point, with a search for lower states, in our DFT code, 3 runs (72 to 73 atoms): 27 to 40 s each on 8 vCPUs (AMD EPYC).", "r²SCAN single point of a reference in our DFT code (2 atoms): 5 s on 8 vCPUs (AMD EPYC)."]}